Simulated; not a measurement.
{"material": "amorphous Sn₆₂Zn₃₀In₈ oxide", "family": "amorphous oxide semiconductors", "design": {"base": "Sn", "second": "In", "second_percent": 8, "third": "Zn", "third_percent": 30, "fourth": null, "fourth_percent": 0}, "nominal_atomic_percent": {"In": 3.01, "O": 62.41, "Sn": 23.31, "Zn": 11.28}, "method": "One cell of this glass, which learned potentials quenched from the melt and DFT then relaxed. One cell's values scatter about the glass's. Springs kept the hot anions from pairing. So fast a quench leaves more disorder than a real glass has, and the composition may really crystallise or unmix. VASP then calculated the cells in r²SCAN+rVV10 at one k-point, without spin. A cell counts as relaxed if no force is over 0.15 eV/Å. A learned potential proposes how the ions follow a strain or a field, and directions in which it slides are pinned. That can leave one cell's modulus a fifth too high. The moduli are Voigt's averages, an upper bound. Neighbours are counted within 1.32 times the cation's usual distance to its three nearest anions, and their means are over the cations. The mean bond length averages each kind of bond's median. The formation energy is from the elements' crystals and molecules, whose runs had their own cutoff and k-meshes, with no correction. The electrons' responses are plain r²SCAN's. ε∞ is from our DFT code, by perturbation theory on a 3×3×3 mesh, with the cells as VASP had relaxed them. The ions' part of κ is VASP's, with Born charges from a finite field at one k-point. The spectrum is VASP's, of independent electrons on a 3×3×3 mesh, with the empty bands raised by HSE06's shift. Tauc's line is fitted where α is 30,000 to 200,000 per cm, and no gap is given where it ends well below the cells' lowest transitions. The index is at 633 nm, from our DFT code's ε∞, with that spectrum's dispersion.", "check_against_measurements": {"summary": "Against measurements on dense films and bulk glasses of oxides and oxynitrides, this method's mean error, and its root-mean-square error in a change, were: density 1% low and 5% (45 cases); Young's modulus 18% low and 21% (29 cases); index 1% high and 3% (34 cases); dielectric constant κ 3% low and 37% (76 cases); Tauc gap 13% low and 23% (31 cases, and 1 with no value). Over amorphous materials of all sorts, they were 1% high and 2% for 50 bond lengths, and 1% high and 13% for 53 coordination numbers. No formation energy or thermal conductivity was compared. Those cases had ε∞ from VASP's finite field at one k-point, so the index and κ with our DFT code's ε∞ haven't been compared with measurements.", "properties": {"density": {"bar": "met", "least_change_taken_as_resolved": "12%"}, "Young's modulus": {"bar": "missed, with an error in a change of 21% (23% among films), against a bar of 11% and 64% for predicting no change", "least_change_taken_as_resolved": "26%"}, "refractive index": {"bar": "missed, with an error in a change of 4.1% among films, against a bar of 3.5% and 19% for predicting no change", "least_change_taken_as_resolved": "7%"}, "dielectric constant κ": {"bar": "missed, with an error in a change of 37% (45% among films), against a bar of 15% and 90% for predicting no change", "least_change_taken_as_resolved": "57%"}, "mean bond length": {"bar": "missed, with an error in a change of 2.7% among films, against a bar of 2% and 22% for predicting no change", "least_change_taken_as_resolved": "4%"}, "mean coordination number": {"bar": "missed, with an error in a change of 13% (15% among films), against a bar of 10% and 69% for predicting no change", "least_change_taken_as_resolved": "17%"}}}, "atoms_in_the_cell": {"In": 4, "O": 63, "Sn": 23, "Zn": 11}, "density_g_per_cm3": 6.35, "youngs_modulus_gpa": 99.447, "mean_coordination": 5.395, "mean_bond_length_angstrom": 2.066, "formation_energy_ev_per_atom": -1.726, "static_dielectric_constant": 14.205, "refractive_index": 2.112, "bulk_modulus_gpa": 84.982, "shear_modulus_gpa": 38.103, "electronic_dielectric_constant": 4.241, "hse06_gap_between_levels_at_gamma_ev": 2.311, "failures": [], "structure_from_the_learned_potential": {"cubic_cell_side_angstrom": 10.909, "positions_angstrom": {"In": [[5.654, 8.039, 5.116], [4.218, 1.785, 0.651], [1.102, 0.041, 0.304], [8.687, 9.804, 4.567]], "O": [[3.823, 5.784, 8.147], [10.376, 4.793, 0.396], [5.949, 7.218, 9.108], [4.234, 8.131, 3.362], [5.947, 2.411, 1.696], [3.473, 8.885, 9.522], [10.404, 10.051, 1.485], [5.403, 2.341, 4.412], [7.016, 7.41, 6.704], [1.903, 1.559, 4.889], [0.448, 10.72, 6.537], [3.537, 3.745, 5.291], [10.006, 5.17, 7.6], [4.633, 3.757, 10.757], [5.296, 10.639, 2.347], [9.455, 3.32, 9.271], [2.951, 0.514, 7.391], [5.462, 6.45, 1.111], [8.548, 10.045, 6.671], [1.884, 9.302, 4.281], [0.133, 7.433, 1.221], [5.322, 0.913, 10.006], [1.03, 6.392, 9.05], [8.95, 1.996, 6.285], [6.941, 4.712, 3.254], [10.731, 3.147, 4.277], [6.265, 9.011, 0.098], [10.029, 8.279, 3.952], [6.61, 4.254, 8.194], [9.904, 8.191, 7.388], [7.209, 8.312, 3.835], [6.321, 9.896, 8.013], [0.808, 2.772, 7.176], [6.889, 0.087, 4.925], [4.343, 4.868, 2.773], [8.293, 2.3, 3.18], [0.577, 9.141, 10.07], [2.653, 6.285, 0.41], [7.44, 4.969, 0.266], [1.719, 3.708, 9.684], [9.031, 10.009, 9.283], [3.543, 2.967, 7.85], [5.565, 1.681, 6.961], [5.174, 5.95, 5.612], [10.19, 0.378, 4.135], [2.641, 1.102, 10.366], [7.613, 1.786, 8.468], [3.132, 1.335, 2.441], [0.252, 0.777, 9.241], [1.805, 4.211, 2.263], [1.664, 6.008, 6.023], [9.701, 5.491, 3.123], [1.55, 8.556, 7.425], [3.941, 10.807, 5.02], [0.483, 1.623, 1.73], [1.84, 6.861, 3.068], [8.598, 7.402, 9.615], [7.852, 4.414, 5.758], [2.223, 9.564, 1.669], [8.193, 7.825, 1.346], [8.857, 1.718, 0.53], [3.802, 8.312, 6.158], [7.929, 10.712, 2.549]], "Sn": [[0.597, 8.756, 2.712], [5.889, 4.412, 1.382], [3.498, 10.256, 3.11], [0.028, 4.66, 9.392], [5.322, 4.329, 4.47], [7.012, 7.025, 10.812], [10.871, 1.634, 5.708], [1.584, 2.5, 3.143], [0.307, 6.777, 7.208], [9.57, 0.929, 2.232], [5.829, 5.954, 7.586], [0.463, 5.589, 1.934], [5.153, 9.895, 9.647], [3.686, 6.659, 2.069], [6.52, 1.171, 3.224], [2.379, 9.964, 6.155], [8.447, 3.573, 7.532], [7.951, 8.587, 8.083], [8.815, 3.968, 4.091], [3.866, 1.823, 5.941], [7.217, 0.624, 6.85], [1.934, 1.933, 8.634], [10.827, 9.847, 8.282]], "Zn": [[9.014, 1.078, 9.65], [1.827, 7.763, 10.404], [8.628, 7.116, 3.082], [2.746, 4.559, 6.877], [5.503, 2.516, 8.751], [2.572, 7.284, 4.868], [3.29, 4.909, 9.953], [8.776, 3.593, 0.261], [3.351, 7.688, 8.031], [9.661, 8.541, 0.081], [6.78, 9.233, 1.973]]}}, "structure_relaxed_by_dft": {"cubic_cell_side_angstrom": 10.874, "positions_angstrom": {"In": [[5.645, 8.091, 5.112], [4.22, 1.754, 0.656], [1.092, 0.033, 0.302], [8.676, 9.757, 4.574]], "O": [[3.794, 5.77, 8.12], [10.338, 4.792, 0.39], [5.936, 7.226, 9.06], [4.226, 8.112, 3.356], [5.943, 2.398, 1.688], [3.441, 8.858, 9.517], [10.375, 10.016, 1.492], [5.405, 2.339, 4.392], [7.006, 7.392, 6.663], [1.909, 1.562, 4.889], [0.457, 10.701, 6.519], [3.546, 3.742, 5.278], [9.939, 5.145, 7.544], [4.63, 3.726, 10.698], [5.28, 10.599, 2.321], [9.41, 3.306, 9.242], [2.96, 0.507, 7.381], [5.418, 6.427, 1.064], [8.552, 10.041, 6.677], [1.876, 9.299, 4.264], [0.145, 7.419, 1.21], [5.315, 0.911, 9.969], [1.013, 6.36, 8.995], [8.917, 2.013, 6.253], [6.94, 4.716, 3.217], [10.703, 3.146, 4.259], [6.253, 8.986, 0.086], [10.012, 8.233, 3.959], [6.578, 4.276, 8.171], [9.854, 8.158, 7.34], [7.2, 8.279, 3.825], [6.284, 9.862, 7.964], [0.81, 2.785, 7.165], [6.839, 0.04, 4.927], [4.343, 4.86, 2.773], [8.271, 2.28, 3.191], [0.569, 9.114, 10.02], [2.619, 6.241, 0.418], [7.409, 4.949, 0.249], [1.702, 3.675, 9.684], [8.986, 9.96, 9.279], [3.529, 2.967, 7.847], [5.556, 1.716, 6.939], [5.135, 5.973, 5.569], [10.168, 0.372, 4.136], [2.642, 1.074, 10.341], [7.587, 1.786, 8.447], [3.129, 1.325, 2.444], [0.24, 0.778, 9.205], [1.825, 4.201, 2.245], [1.641, 5.965, 5.98], [9.698, 5.473, 3.134], [1.531, 8.521, 7.386], [3.944, 10.773, 5.006], [0.495, 1.617, 1.738], [1.84, 6.836, 3.075], [8.577, 7.343, 9.568], [7.757, 4.381, 5.718], [2.232, 9.518, 1.647], [8.172, 7.782, 1.337], [8.841, 1.709, 0.54], [3.801, 8.304, 6.162], [7.915, 10.666, 2.552]], "Sn": [[0.603, 8.724, 2.715], [5.863, 4.392, 1.369], [3.49, 10.216, 3.099], [0.021, 4.629, 9.347], [5.344, 4.329, 4.468], [6.992, 6.993, 10.77], [10.837, 1.643, 5.695], [1.6, 2.505, 3.141], [0.282, 6.742, 7.151], [9.548, 0.925, 2.238], [5.782, 5.961, 7.54], [0.477, 5.576, 1.917], [5.127, 9.863, 9.611], [3.673, 6.64, 2.062], [6.504, 1.15, 3.217], [2.377, 9.934, 6.137], [8.393, 3.571, 7.506], [7.916, 8.551, 8.062], [8.783, 3.961, 4.074], [3.866, 1.822, 5.918], [7.181, 0.621, 6.839], [1.936, 1.916, 8.618], [10.772, 9.813, 8.241]], "Zn": [[8.992, 1.08, 9.622], [1.801, 7.732, 10.393], [8.594, 7.076, 3.079], [2.705, 4.528, 6.855], [5.464, 2.552, 8.749], [2.616, 7.23, 4.87], [3.273, 4.881, 9.912], [8.747, 3.579, 0.27], [3.303, 7.661, 8.024], [9.623, 8.52, 0.075], [6.774, 9.194, 1.959]]}}, "run_times": ["r²SCAN response to a field in our DFT code, 4 runs (101 atoms): 32 to 43 s each on one H100."]}